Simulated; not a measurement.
{"conductor": "Rh (fcc)", "boundary": "Σ3 (112)[1-10] symmetric tilt boundary", "disorientation_deg": 60.0, "guest": "W", "series": ["The resistance that guests add to the Σ3 (112)[1-10] symmetric tilt boundary of Rh (fcc)", "The resistance that W adds to conductors' grain boundaries"], "method": "Landauer transmission at zero bias between two semi-infinite perfect crystals, from plane-wave PAW DFT in our DFT code, in r²SCAN, PBEsol and LAK (the meta-GGA of Lebeda, Aschebrock and Kümmel), all on one structure. The junction's potential comes from a slab of 62 atoms, with about 15 Å or more of each crystal, k-points that span 38 Å or more, a Gaussian smearing of 0.1 eV and no search for lower electronic states. Each crystal's potential comes from a bulk run of its own. The plane waves fade out smoothly around 450 eV in r²SCAN, 360 eV in PBEsol and 570 eV in LAK. The conductance per area, G, is averaged over the electrons' energies at 300 K, with the atoms at rest, and is summed over 1,034 inequivalent k-points in r²SCAN, which the program refined. With G₁ and G₂ the perfect crystals' ballistic conductances, the specific resistance is 1/G − (1/G₁ + 1/G₂)/2, a formula that takes the arriving electrons' directions to be randomised. 1 fΩ m² is 10⁻¹⁵ Ω m². Those sizes and methods are of the cell with 5.65 guests per nm². The clean boundary has the same cutoffs, in its own repeat.", "structure_found_by": "The clean boundary is flat, ordered and at 0 K. 2,551 trials on interatomic potentials, ranked by the learned potential PET-MAD, proposed its forms. r²SCAN relaxed the best in a periodic bicrystal, whose boundaries are about 13 Å apart, and this is the lowest that ended soundly, or the simplest that ties with it. It was then set between two perfect crystals at r²SCAN's lattice, which were held at the offset of that bicrystal's grains, and r²SCAN relaxed the 19 Å between them again, in a slab with about 7 Å or more of each. At 1.41 guests per nm², a learned potential proposed the guest's sites, r²SCAN relaxed 6 of them, and the lowest sound one was taken. Each denser cell starts from that site in a smaller repeat, with no new search, so it needn't be the lowest form at its coverage, and whether it would form wasn't calculated. Every cell was relaxed as a bicrystal with guests at one of its two boundaries, whose grains could part and slide, and then between perfect crystals as the clean one was. The guests are an ordered array, and not a random one. The dilute guest had no moment over 0.1 μB, so no cell has spin.", "tests": "On 15 ordered grain boundaries in 11 conductors, 25 Å of each crystal in the slab changed the resistance by at most 0.5%. Relaxing a region about 10 Å thicker around each of those boundaries changed its resistance by at most 2%. As a second code, SIESTA with TBtrans repeated 200 of our smaller ordered boundaries in PBEsol, on the same structures and by the same formula. Of those, 95 had a guest, and 183 were drawn at random. It gave no result on 2 more. Our DFT code's whole resistance differed from SIESTA's by a median 1.3%, and by at most 20%. In seven null tests, in which the guest was the host's own atom in a shaken supercell, the resistance came within 1.5% of the clean boundary's, and our margin for a real change is twice that. Without the refined run, what the guests add in the main method moved by a median 0.2% of the clean boundary's resistance, and by at most 3%, in 51 cells of 19 cases. A null test at copper's coherent twin was then 3.6% off, so without that run the margin is 7% at a boundary that reflects under a tenth.", "lab_check": "We found no usable measurement of what a known amount of an impurity adds to a boundary's resistance. On elemental metals' clean boundaries this method missed its lab check, as in earlier studies, since real polycrystals resisted up to several times as much.", "the_dilute_site": {"about": "In r²SCAN, PBEsol and RPBE, on r²SCAN's structures, scaled to each method's lattice, at a fixed length and at 0 K. A negative energy favours the boundary over the guest's lowest site in the bulk. In 20 tests, twice the area moved such an energy by about 0.04 eV on average (3 to 6% of the mean size), and by 0.2 eV at most. The lab check above isn't of these energies.", "sort": "in place of Rh", "distance_from_the_boundary's_plane_A": 4.29, "segregation_energy_eV": {"r²SCAN": -0.06, "PBEsol": -0.07, "RPBE": -0.06}}, "by_coverage": [{"guests_per_nm2": 1.41, "guests'_spacing_along_their_rows_and_between_those_A": [8.5, 8.3], "doubts": ["Some of these results are doubtful; see the notes after them."], "results": {"r²SCAN": {"specific_resistance_fOhm_m2": 0.403, "conductance_per_fOhm_m2": 1.197, "perfect_crystal's_ballistic_conductance_per_fOhm_m2": 2.31, "percent_of_channels_reflected": 48.2, "program's_estimate_of_the_k_sum's_error_in_the_conductance_percent": 0.8}, "PBEsol": {"specific_resistance_fOhm_m2": 0.42, "conductance_per_fOhm_m2": 1.169, "perfect_crystal's_ballistic_conductance_per_fOhm_m2": 2.3, "percent_of_channels_reflected": 49.1, "program's_estimate_of_the_k_sum's_error_in_the_conductance_percent": 0.8}, "LAK": {"specific_resistance_fOhm_m2": 0.384, "conductance_per_fOhm_m2": 1.231, "perfect_crystal's_ballistic_conductance_per_fOhm_m2": 2.33, "percent_of_channels_reflected": 47.3, "program's_estimate_of_the_k_sum's_error_in_the_conductance_percent": 0.8}}, "clean_boundary's_specific_resistance_fOhm_m2": {"r²SCAN": 0.368, "PBEsol": 0.385, "LAK": 0.347}, "added_resistance_fOhm_m2": {"r²SCAN": 0.035, "PBEsol": 0.034, "LAK": 0.036}, "added_as_percent_of_the_clean": {"r²SCAN": 10, "PBEsol": 9, "LAK": 11}, "agreement": "All 3 methods with a value have it raise the resistance, by 9% to 11%.", "in_r²SCAN": {"guest's_neighbours_within_1.25_times_its_shortest_bonds_A": {"Rh": [2.63, 2.64, 2.64, 2.66, 2.66, 2.69, 2.69, 2.69, 2.69, 2.71, 2.71, 2.72]}, "widening_over_the_clean_boundary_A": 0.01, "grains'_slide_from_the_start_A": 0.01, "largest_change_in_a_distance_under_3.5_A_from_the_start_A": 0.01, "guest's_Bader_charge_e": 1.19}, "notes_on_the_results": {"doubts": ["In r²SCAN and PBEsol and LAK this cell or the clean one lacks the second, refined self-consistent run, so their difference is less sure."]}}, {"guests_per_nm2": 2.83, "guests'_spacing_along_their_rows_and_between_those_A": [5.4, 6.6], "doubts": ["Some of these results are doubtful; see the notes after them."], "results": {"r²SCAN": {"specific_resistance_fOhm_m2": 0.46, "conductance_per_fOhm_m2": 1.121, "perfect_crystal's_ballistic_conductance_per_fOhm_m2": 2.31, "percent_of_channels_reflected": 51.5, "program's_estimate_of_the_k_sum's_error_in_the_conductance_percent": 0.7}, "PBEsol": {"specific_resistance_fOhm_m2": 0.473, "conductance_per_fOhm_m2": 1.101, "perfect_crystal's_ballistic_conductance_per_fOhm_m2": 2.3, "percent_of_channels_reflected": 52.1, "program's_estimate_of_the_k_sum's_error_in_the_conductance_percent": 0.8}, "LAK": {"specific_resistance_fOhm_m2": 0.443, "conductance_per_fOhm_m2": 1.146, "perfect_crystal's_ballistic_conductance_per_fOhm_m2": 2.33, "percent_of_channels_reflected": 50.8, "program's_estimate_of_the_k_sum's_error_in_the_conductance_percent": 0.7}}, "clean_boundary's_specific_resistance_fOhm_m2": {"r²SCAN": 0.368, "PBEsol": 0.385, "LAK": 0.347}, "added_resistance_fOhm_m2": {"r²SCAN": 0.092, "PBEsol": 0.088, "LAK": 0.096}, "added_as_percent_of_the_clean": {"r²SCAN": 25, "PBEsol": 23, "LAK": 28}, "agreement": "All 3 methods with a value have it raise the resistance, by 23% to 28%.", "in_r²SCAN": {"guest's_neighbours_within_1.25_times_its_shortest_bonds_A": {"Rh": [2.62, 2.63, 2.63, 2.69, 2.69, 2.69, 2.69, 2.69, 2.69, 2.69, 2.71, 2.71]}, "widening_over_the_clean_boundary_A": 0.03, "grains'_slide_from_the_start_A": 0.04, "largest_change_in_a_distance_under_3.5_A_from_the_start_A": 0.06, "guest's_Bader_charge_e": 1.18}, "notes_on_the_results": {"doubts": ["In r²SCAN and PBEsol and LAK this cell or the clean one lacks the second, refined self-consistent run, so their difference is less sure.", "In the transmission's longer slab r²SCAN leaves a force of 0.11 eV/Å on a relaxed atom."]}}, {"guests_per_nm2": 5.65, "guests'_spacing_along_their_rows_and_between_those_A": [2.7, 6.6], "doubts": ["Some of these results are doubtful; see the notes after them."], "results": {"r²SCAN": {"specific_resistance_fOhm_m2": 0.557, "conductance_per_fOhm_m2": 1.011, "perfect_crystal's_ballistic_conductance_per_fOhm_m2": 2.31, "percent_of_channels_reflected": 56.3, "program's_estimate_of_the_k_sum's_error_in_the_conductance_percent": 0.7}, "PBEsol": {"specific_resistance_fOhm_m2": 0.566, "conductance_per_fOhm_m2": 0.9985, "perfect_crystal's_ballistic_conductance_per_fOhm_m2": 2.3, "percent_of_channels_reflected": 56.5, "program's_estimate_of_the_k_sum's_error_in_the_conductance_percent": 0.8}, "LAK": {"specific_resistance_fOhm_m2": 0.55, "conductance_per_fOhm_m2": 1.022, "perfect_crystal's_ballistic_conductance_per_fOhm_m2": 2.33, "percent_of_channels_reflected": 56.2, "program's_estimate_of_the_k_sum's_error_in_the_conductance_percent": 0.8}}, "clean_boundary's_specific_resistance_fOhm_m2": {"r²SCAN": 0.368, "PBEsol": 0.385, "LAK": 0.347}, "added_resistance_fOhm_m2": {"r²SCAN": 0.189, "PBEsol": 0.181, "LAK": 0.202}, "added_as_percent_of_the_clean": {"r²SCAN": 51, "PBEsol": 47, "LAK": 58}, "agreement": "All 3 methods with a value have it raise the resistance, by 47% to 58%.", "in_r²SCAN": {"guest's_neighbours_within_1.25_times_its_shortest_bonds_A": {"Rh": [2.63, 2.65, 2.65, 2.69, 2.69, 2.69, 2.69, 2.7, 2.71, 2.71], "W": [2.69, 2.69]}, "widening_over_the_clean_boundary_A": 0.07, "grains'_slide_from_the_start_A": 0.1, "largest_change_in_a_distance_under_3.5_A_from_the_start_A": 0.08, "guest's_Bader_charge_e": 1.0}, "notes_on_the_results": {"doubts": ["In r²SCAN and PBEsol and LAK this cell or the clean one lacks the second, refined self-consistent run, so their difference is less sure.", "In the transmission's longer slab r²SCAN leaves a force of 0.11 eV/Å on a relaxed atom."]}}], "the_boundary": {"about": "In r²SCAN, for the clean boundary in the periodic bicrystal. A bond joins atoms within 3.24 Å. An atom is disturbed if its neighbours lie, as a root mean square, over a tenth of the shortest bond from their places in either grain.", "lattice_constants_A": [3.801, 3.801, 3.801], "energy_J_m2": 0.969, "excess_volume_A3_per_A2": 0.21, "repeat's_area_A2": 17.7, "the_boundary's_plane_is": "a glide plane", "disturbed_atoms_per_nm2": 33.9, "net_bonds_missing_per_nm2": 22.6, "shortest_distances_A": {"bicrystal": {"Rh–Rh": 2.59}, "bulk": {"Rh–Rh": 2.69}}}, "structure_at_5.65_guests_per_nm2": {"guest's_place_among_the_atoms_between_counted_from_0": 6, "repeat_in_the_plane_A": [[2.6874, 0.0, 0.0], [0.0, 6.5829, 0.0]], "lower_crystal": {"fills_the_heights_below_A": 3.22, "vectors_A": [[-2.6874, 0.0, 0.0], [0.0, -6.5829, 0.0], [1.3437, -2.1943, 0.7758]], "atoms_A": [["Rh", 2.014, 6.055, 5.936]]}, "atoms_between_A": [["Rh", 0.67, 6.055, 3.589], ["Rh", 2.014, 3.86, 4.387], ["Rh", 0.67, 1.642, 5.164], ["Rh", 2.014, 6.06, 5.983], ["Rh", 0.67, 3.897, 6.707], ["Rh", 2.014, 1.644, 7.512], ["W", 0.67, 6.047, 8.338], ["Rh", 2.014, 3.867, 9.008], ["Rh", 0.67, 1.61, 9.852], ["Rh", 2.014, 6.062, 10.667], ["Rh", 0.67, 3.844, 11.33], ["Rh", 2.014, 1.707, 12.138], ["Rh", 2.014, 4.915, 13.238], ["Rh", 0.67, 0.478, 13.997], ["Rh", 2.014, 2.691, 14.674], ["Rh", 0.67, 4.869, 15.507], ["Rh", 2.014, 0.493, 16.303], ["Rh", 0.67, 2.676, 17.031], ["Rh", 2.014, 4.863, 17.831], ["Rh", 0.67, 0.471, 18.606], ["Rh", 2.014, 2.667, 19.356], ["Rh", 0.67, 4.859, 20.154], ["Rh", 2.014, 0.47, 20.929], ["Rh", 0.67, 2.663, 21.687]], "upper_crystal": {"fills_the_heights_above_A": 22.086, "vectors_A": [[2.6874, 0.0, 0.0], [0.0, 6.5829, 0.0], [-1.3437, 2.1943, 0.7758]], "atoms_A": [["Rh", 0.67, 0.469, 18.595]]}}, "run_times": ["r²SCAN relaxation between two leads, in our DFT code, 2 runs (42 atoms): 49 to 130 s each on 16 vCPUs (AMD EPYC, Intel Xeon 6975P-C).", "r²SCAN relaxation of a bicrystal and its third vector, in our DFT code, 2 runs (128 atoms): 56 to 223 s each on 32 vCPUs (Intel Xeon, Intel Xeon 6975P-C).", "r²SCAN relaxation between two leads, in our DFT code, 2 runs (84 to 168 atoms): 174 to 337 s each on 32 vCPUs (AMD EPYC 9755).", "r²SCAN transmission in our DFT code, 2 runs (124 to 248 atoms): 114 to 241 s each on one H100.", "PBEsol transmission in our DFT code, 2 runs (124 to 248 atoms): 98 to 225 s each on one H100.", "LAK transmission in our DFT code, 2 runs (124 to 248 atoms): 116 to 269 s each on one H100.", "r²SCAN transmission in our DFT code, 2 runs (62 atoms): 545 to 1,204 s each on 16 vCPUs (Intel Xeon, Intel Xeon 6975P-C).", "PBEsol transmission in our DFT code, 2 runs (62 atoms): 543 to 801 s each on 16 vCPUs (AMD EPYC, Intel Xeon 6975P-C).", "LAK transmission in our DFT code, 2 runs (62 atoms): 691 to 965 s each on 16 vCPUs (AMD EPYC, Intel Xeon 6975P-C).", "r²SCAN relaxation of a bicrystal and its third vector, in our DFT code, 4 runs (32 to 64 atoms): 22 to 281 s each on 16 vCPUs (Intel Xeon 6975P-C, Intel Xeon Platinum 8375C)."]}